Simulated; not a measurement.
{"material": "amorphous Al₈₄Zr₁₆ oxide", "nominal_atomic_percent": {"Al": 32.56, "O": 61.24, "Zr": 6.2}, "how_its_cells_were_made": "The learned potential PET-MAD-S 1.6 cooled 6 melts of about 98 atoms (starting temperature 2900 to 3500 K) at 65 to 76 K/ps, with its pressure corrected to DFT's, to 45% of their starting temperature, and then to 300 K in a few ps. VASP, in r²SCAN+rVV10 without spin, then relaxed each glass's atoms and volume at 0 K. Springs kept the hot anions from pairing. So fast a quench leaves more disorder than a real glass has, and the composition may really crystallise or unmix.", "cells": 6, "density": {"method": "The volume that VASP's r²SCAN+rVV10 gave after the learned potential's quench.", "known_error": "It was 4% from the measured density (root mean square) in 45 oxide glasses and dense films.", "g_per_cm3": 3.67}, "thermal_conductivity": {"method": "Calculated by the harmonic theory of Allen and Feldman, in r²SCAN+rVV10 without spin, by our plane-wave PAW DFT code. That relaxed each cell's atoms again at its volume, to 0.003 eV/Å, and found its force constants by perturbation theory, at 500 eV and Γ. They were interpolated to 4×4×4 wavevectors, with the long-ranged forces of the Born charges. A mode's diffusivity sums its couplings to the others by the heat flux, and we gave that sum's delta function a Gaussian's standard deviation of 1.5 meV, which is four spacings of the lower half of the modes. The modes have Bose–Einstein statistics, and the structure is frozen at every temperature. Anharmonicity, the long free paths of sound waves, any electrons' heat and a film's interfaces are left out.", "known_error": "It usually reads low, and it failed its check on films. For about 55 bulk oxide glasses at room temperature, it gave a median 0.8 of the measured value, and 0.65 to 1.1 for eight in ten. About a quarter of those were measured as diffusivities, which we multiplied by our own heat capacities. For 19 oxide and nitride films the median was 0.8 too, but that range was 0.5 to 1.6, and it predicted the changes between one laboratory's films no better than assuming none. In–Zn and In–Ga–Zn oxides read 0.45 to 0.75, and no oxide of Hf or Zr could be checked. Other temperatures are nearly unchecked, and the cold values can be much lower still, as Si₃N₄'s was at 100 K.", "numerical_tests": "In tests on three to fourteen oxide cells each, other k-points, a higher cutoff or HSE06 moved the value at 300 K by under 2%. Twice the atoms moved Al₂O₃'s by 2%, and SiO₂'s by −1 ± 8%. VASP's force constants, with our own sum, agreed within 3% in two cells.", "cautions": ["Some of these results are doubtful; see the notes after them."], "at_300_k_w_per_m_k": 1.34, "its_standard_error_over_the_cells": 0.03, "by_cell_at_300_k_w_per_m_k": {"1": 1.36, "2": 1.33, "3": 1.21, "4": 1.38, "5": 1.38, "6": 1.37}, "thermal_diffusivity_at_300_k_mm2_per_s": 0.535, "by_temperature_w_per_m_k": {"100 K": 0.509, "150 K": 0.807, "200 K": 1.04, "250 K": 1.21, "300 K": 1.34, "400 K": 1.5, "500 K": 1.6, "600 K": 1.66}, "notes_on_the_results": {"cautions": ["In cell 4, halving or doubling the Gaussian changes the value at 100 K by 10%."]}}, "minimum_thermal_conductivity": {"method": "Cahill and Pohl's formula, for comparison, with the speeds of sound from Voigt's averages of VASP's r²SCAN+rVV10 elastic constants. For those a learned potential proposed how the ions follow a strain.", "known_error": "For about 75 oxides and nitrides, the value at 300 K was a median 1.0 times the measured one, and 0.7 to 1.6 for eight in ten. Such cells' Young's moduli average about a fifth under the measured ones, so the speeds are probably a tenth low.", "longitudinal_and_transverse_speeds_km_per_s": [7.62, 4.11], "at_300_k_w_per_m_k": 1.4, "at_high_temperature_w_per_m_k": 1.8}, "thermodynamics": {"method": "Our harmonic sums over the same r²SCAN+rVV10 modes of our DFT code, at constant volume.", "known_error": "They weren't checked against measurements. They leave out anharmonicity, expansion, the glass transition and the configurational entropy.", "heat_capacity_j_per_g_k": {"100 K": 0.201, "150 K": 0.354, "200 K": 0.488, "250 K": 0.597, "300 K": 0.683, "400 K": 0.799, "500 K": 0.868, "600 K": 0.912}, "vibrational_entropy_at_300_k_j_per_k_and_mole_of_atoms": 13.9, "zero_point_energy_mev_per_atom": 87.2}, "vibrations": {"method": "Our sums over the same harmonic r²SCAN+rVV10 modes and Allen–Feldman diffusivities of our DFT code, with the cells pooled. A participation ratio is 1 where all atoms share a mode's energy equally.", "known_error": "They weren't checked against measurements. In four cells of various glasses, VASP's wavenumbers agreed within about 5 cm⁻¹ (root mean square). So small a cell describes the lowest band poorly, and overstates a localised mode's participation ratio.", "columns": ["per cent of the modes", "their mean diffusivity in mm²/s", "per cent of the conductivity at 300 K", "their mean participation ratio at Γ", "per cent of the infrared intensity at Γ, by the Born charges of every cell"], "by_wavenumber_per_cm": {"0 to 100": [2.7, 1.189, 8.8, 0.23, 0.4], "100 to 200": [11.4, 0.671, 20.5, 0.37, 2.7], "200 to 300": [14.8, 0.598, 22.2, 0.49, 6.1], "300 to 400": [14.9, 0.544, 18.2, 0.49, 11.7], "400 to 500": [13.4, 0.496, 12.9, 0.47, 14.9], "500 to 600": [12.3, 0.403, 8.1, 0.43, 18.8], "600 to 700": [10.6, 0.31, 4.4, 0.37, 19.4], "700 to 800": [9.1, 0.27, 2.6, 0.29, 14.0], "800 to 900": [7.5, 0.267, 1.7, 0.22, 9.1], "900 to 1000": [3.2, 0.234, 0.5, 0.11, 2.6], "1000 to 1100": [0.2, 0.03, 0.0, 0.02, 0.3]}}, "dielectric_response": {"method": "Perturbation theory in r²SCAN+rVV10 by our DFT code, on a shifted 2×2×2 mesh, with the ions' part from the harmonic modes at Γ. One soft mode can dominate that part in a cell, so these are medians over every cell.", "known_error": "These weren't themselves checked against measurements. In 356 oxide cells both constants were a median 2% above those of a method in VASP, whose static constant erred by about 25% against measured oxides. That one was 1.6 to 1.8 times too high for five of nine films with much La or Zr, and only 0.4 to 0.6 of the four highest measured constants, those of Nb₂O₅, SrTa₂O₆, LaLuO₃ and a bismuth borate.", "electronic_dielectric_constant": 3.17, "static_dielectric_constant": 10.5, "mean_born_charges_e": {"Al": 2.84, "O": -1.98, "Zr": 4.63}}, "run_times": ["r²SCAN+rVV10 relaxation, perturbation theory with a field and Allen–Feldman sums in our DFT code, 6 runs (98 atoms): 295 to 386 s each on 16 vCPUs (AMD EPYC)."]}